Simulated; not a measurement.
{"formula": "BaZrS3", "space_group": "Pnma", "property": "relaxed structure and ground state", "method": {"name": "r²SCAN", "program": "ABINIT 10.8.3", "in_general": "The crystal is relaxed with density functional theory in ABINIT, a plane-wave PAW code, using r²SCAN, a meta-GGA functional, with spin. DFT starts from a learned potential's guess (PET-MAD or PET-OMat) where that lies near the starting structure, and from the starting structure too where the guess goes far. A few collinear magnetic orders are tried wherever a moment survives, and the relaxation keeps the starting symmetry unless such an order lowers it. All this is at 0 K, for perfectly ordered crystals, without zero-point energy, spin–orbit coupling, a Hubbard U or long-range dispersion forces. ABINIT's PAW files are the JTH set, which was made with PBE."}, "values": {"volume_Å3_per_atom": 25.26, "density_g_per_cm3": 4.27, "formation_energy_eV_per_atom": -2.137, "band_gap_eV": 1.35, "least_direct_gap_eV": 1.36, "magnetic_order": "none"}, "structure": {"cell": {"a": 7.14, "b": 10.044, "c": 7.043}, "sites": [["Ba", "4c", 0.0465, 0.25, 0.49], ["Zr", "4a", 0, 0, 0], ["S", "4c", 0.4951, 0.25, 0.561], ["S", "8d", 0.212, 0.532, 0.7121]], "relaxed_in": "r²SCAN", "starting_structure": "a calculated one from the Materials Project", "before_relaxation": {"space_group": "Pnma", "cell": {"a": 7.134, "b": 10.042, "c": 7.064}, "sites": [["Ba", "4c", 0.043, 0.25, 0.4912], ["Zr", "4a", 0, 0, 0], ["S", "4c", 0.4942, 0.25, 0.5609], ["S", "8d", 0.2133, 0.5318, 0.7134]]}}, "notes_on_the_results": {"notes": ["Relaxed BaZrS₃: space group Pnma, 20 atoms in the primitive cell, 25.26 Å³ per atom, 4.27 g/cm³", "Neighbours: Ba has 10 S (8 at 3.18 to 3.44 and 2 at 3.90 to 3.97 Å) [2 more S at 4.26 Å]. Zr has 6 S (4 at 2.55 and 2 at 2.56 Å) [ZrS₆ octahedron]. S1 has 2 Zr at 2.55 Å (161° apart) and 4 Ba (2 at 3.18 to 3.24 and 2 at 3.90 to 3.97 Å). S2 has 2 Zr at 2.55 and 2.56 Å (158° apart) and 3 Ba (1 at 3.20, 1 at 3.41 and 1 at 3.44 Å).", "Formation energy: −2.137 eV per atom, from bcc Ba (space group Im-3m), ω-Zr (space group P6/mmm, lower in r²SCAN than its usual form) and orthorhombic S₈ (space group Fddd).", "Magnetism: no moments survive from a start with parallel spins.", "Band gap (r²SCAN): 1.35 eV, indirect, from the zone-boundary point k = (0.5, 0, 0.5) to Γ. The least direct gap is 1.36 eV, at Γ. Here k is in the reciprocal axes of the conventional cell."]}, "run_times": {"this_calculation": ["ABINIT, r²SCAN single point, 2 runs (20 atoms): 5.0 min (18 k-points, spin-polarised, light settings) and 7.2 min (36 k-points) on 16 vCPUs (Intel Xeon).", "The learned potential PET-OMat, finite-difference Hessian to precondition DFT's relaxation (20 atoms): 8 s on 4 vCPUs (Intel Xeon).", "ABINIT, r²SCAN relaxation (20 atoms, 18 k-points, 3 steps): 9.8 min on 16 vCPUs (Intel Xeon).", "ABINIT, r²SCAN single point with band energies (20 atoms, 24 k-points, bands at 60 k-points): 12 min on 16 vCPUs (Intel Xeon).", "Together these used 9.0 vCPU-hours."]}}